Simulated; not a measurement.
{"defect": "a vacancy of O", "place": "9.8 Å from the electrode's outer plane at interface 1, in the monoclinic ZrO₂", "stack": "monoclinic ZrO₂(010) between TiN(001) electrodes", "series": ["A vacancy of O (3-fold in the interior), in a stack of monoclinic ZrO₂(010) between TiN(001) electrodes, by its depth"], "model": "The clean cell has 288 atoms and an area of 108 Å², with sides of 10.7 and 10.8 Å. It repeats the electrode and the oxide with no vacuum, so it's a shorted capacitor with two interfaces, whose outer planes of metal are 21.6 Å apart. The electrode is 5 atomic planes of rock-salt TiN(001). It's strained by +3.3% and −2.3% in the plane, to fit the oxide, which has r²SCAN's lattice. The oxide has its exact formula, with no further oxygen for the electrode. From interface 1 to 2, its planes of 8 cations have 12, 12, 16, 16, 16, 16, 13 and 11 O atoms before, between and after them. The electrode has drawn O outwards, so that the oxide's outer layers are rebuilt and have O vacancies of their own. The learned potential PET-MAD annealed its faces from 2200 K, with springs that kept the electrode whole and the layers from mixing. r²SCAN took the lowest of 3 such stacks, tried 14 local disturbances on it (none of the last round lowered it by over 0.06 eV), and relaxed its atoms and period. It is one model, and a real interface has many structures. This stack's scavenging energies on an inner site of N are for the electrode's middle plane. ", "method": "Plane-wave PAW DFT in our DFT code, with waves that fade out about a cutoff of 510 eV and end at 561, a shifted 2×2×1 k-mesh and 0.2 eV of Gaussian smearing, extrapolated to none. The meta-GGA r²SCAN and the screened hybrid HSE06 each relaxed all the atoms, and the meta-GGA LAK is a single point on r²SCAN's structures. Each functional's last run had a search for lower electronic states, and a free spin unless a note says otherwise. A hybrid gives the oxide the widest gap of these, and is the least suited to the metal. The learned potential PET-MAD relaxed 9 starts at this site. r²SCAN relaxed 1 of the resulting forms and the unrelaxed site, and then the lowest with its ions moved as for a higher and a lower charge. HSE06 began from r²SCAN's lowest, from any near rival of another charge, from the unrelaxed site, and with those moves if a level lay near the Fermi level. Before r²SCAN's lowest form was chosen, another learned potential relaxed 64 distortions of the best so far, which gave no new form to try. The lattice is the clean stack's. Every formation energy includes r²SCAN's step to a 4×4×1 mesh, which is −0.00 eV. The oxide's band edges are its bulk's in the same functional, lined up by the potential at its inner atoms. The cell is neutral, so any charge on the defect comes from the electrodes, whose Fermi level sets it. Every value is for this cell's 9.2 × 10¹³ defects per cm², with no correction to a lone defect. Inside the oxide that density favours smaller charges, lowers a positive defect's levels and raises a negative one's. No value has vibrations or temperature.", "known_errors": "Against 10 measured barriers for electrons, in stacks with stoichiometric interfaces, HSE06 was 1.34 eV off on average (42% of their size), mostly too low. That failed our check, as it did no better between like cases than predicting no change. Against 8 measured barriers for electrons, in stacks with oxidised interfaces, HSE06 was 0.80 eV off on average (25% of their size), mostly too low. That failed our check, as it did no better between like cases than predicting no change. A defect's shift of the barrier had the measured sign in 9 of 9 cases in HSE06, as a median over sites, though 7 of those medians were under 0.1 eV. No formation energy or size of a shift was checked. Where this model's barriers differ from a real gate's, a defect inside the oxide can take another charge there, and its energy differs by about its charge times that. In r²SCAN, doubling the cell's area (at one k-point) lowered the formation energies of charged defects inside the oxide by 0.07 to 0.21 eV in HfO₂ (four cases, averaging 3.5% of their mean size) and by 0.4 to 0.5 eV in SiO₂ (three, 23%). It moved two in amorphous Al₂O₃ by −0.1 and +0.7 eV, the second of which had rebuilt the small cell's glass, and two at an interface by up to 0.06 eV. A harder search, from other random starts, agreed within 0.02 eV in 22 of 23 sampled cases, and lowered one O vacancy in a glass by 1.4 eV (23%). Both used only PET-MAD. Further starts from another learned potential lowered 5 of 50 cases by over 0.1 eV, by a median of 0.4 eV (19%) and up to 4.8, and the method says whether this case had those. No search annealed, so a lower form can still be missed, above all in a glass.", "conventions": "A formation energy exchanges atoms with O₂ molecules. Edges and peaks count from the Fermi level, and the near atoms' places from the defect, with z rising through the oxide from interface 1 to 2. The barrier runs from the Fermi level to the oxide's conduction edge, and HSE06's is for its own relaxed stack. The bands' shift fades towards a far electrode because the two are shorted. A peak is one in the density of Kohn–Sham states on the oxide's atoms near the defect, between −5 and +2.8 eV, and isn't a charge transition level. An orbital of both spins that lay wholly on those atoms would count as two states. The defect's charge state counts from the clean site, and is inferred from the count of electrons, the spin and the electrode's gain of Bader electrons, where those agree. Other charge states are given if they were found within 0.7 eV in r²SCAN, or 0.35 in HSE06. The electrode's gain is a tenth to four fifths of the charge, since the oxide's polarisation offsets part of it, and its outer layer can take part. The energy of moving this site's O atom elsewhere is the vacancy's formation energy plus that of the O in its new place, in a separate cell with r²SCAN's structure, so the two don't interact. A negative scavenging energy means that the electrode's interior would take it. An O that is added at the interface often takes another's site and pushes that one along it or into the oxide, so its energy depends on this model's structure.", "the_site_in_the_clean_stack_in_r²SCAN": [{"atom": "O199", "bonds_angstrom": ["Zr 2.09", "Zr 2.10", "Zr 2.15"], "bader_charge": -1.32}], "formation_energy_eV": {"HSE06": 6.3, "LAK": 6.44, "r²SCAN": 6.52}, "inferred_charge_state": {"HSE06": "0", "LAK": "0", "r²SCAN": "0"}, "other_charge_states_found_eV_higher": {"HSE06": {"+1": 0.29}}, "scavenging_energies_eV": {"on an inner site of the electrode's N in its middle plane, which is pushed towards the interface or into it": {"HSE06": 7.9, "LAK": 8.07, "r²SCAN": 8.01}, "in a vacancy of N that the electrode already has": {"HSE06": 2.32, "LAK": 1.97, "r²SCAN": 1.94}}, "electron_barrier_of_the_clean_interface_eV": {"HSE06": 0.67, "LAK": 0.39, "r²SCAN": 0.38}, "agreement_of_the_functionals": {"formation_energy": "the same sign in all, with a spread of 0.22 eV, or 3% of its mean size"}, "relaxed_structure": {"HSE06": {"bonds_angstrom": {"Zr207": {"O223": 2.04, "O217": 2.13, "O195": 2.13, "O211": 2.13, "O191": 2.24, "O213": 2.31}, "Zr183": {"O187": 2.07, "O175": 2.08, "O189": 2.17, "O194": 2.18, "O171": 2.22, "O168": 2.41}, "Zr203": {"O188": 2.05, "O211": 2.07, "O189": 2.16, "O215": 2.2, "O219": 2.22, "O193": 2.23}}, "distances_across_the_vacancy_angstrom": {"Zr207–Zr203": {"now": 3.34, "clean": 3.33}, "Zr183–Zr203": {"now": 3.51, "clean": 3.5}, "Zr207–Zr183": {"now": 4.02, "clean": 3.99}}, "largest_move_of_a_host_atom_angstrom": {"within 5 Å": 0.1, "beyond": 0.03}, "near_atoms_angstrom": {"Zr183": [0.98, -1.04, -1.54], "Zr207": [-0.01, 1.77, 1.16], "Zr203": [-1.73, -1.05, 0.69], "O189": [-0.48, -2.3, -0.54], "O211": [-1.69, 0.66, 1.85], "O187": [2.58, 0.04, -0.79], "O188": [-2.67, 0.04, -0.76], "O223": [0.94, 0.66, 2.58], "O175": [0.83, 0.7, -2.68], "O195": [1.25, 2.63, -0.34], "O219": [-0.35, -1.96, 2.18], "O191": [-1.41, 2.64, -0.35], "O194": [2.16, -2.43, -0.35], "Zr205": [0.9, -3.33, 1.12], "Zr179": [2.6, 1.75, -1.98], "O216": [2.31, -1.94, 2.19], "Zr180": [-2.69, 1.77, -1.86], "O171": [-0.11, -1.97, -3.23], "O193": [-3.16, -2.45, -0.28], "O217": [-1.19, 3.12, 2.3], "O213": [1.48, 3.12, 2.3], "O215": [-3.02, -1.94, 2.23], "O168": [2.56, -2.1, -3.01]}}, "r²SCAN": {"bonds_angstrom": {"Zr207": {"O223": 2.05, "O195": 2.13, "O211": 2.14, "O217": 2.14, "O191": 2.24, "O213": 2.3}, "Zr183": {"O175": 2.08, "O187": 2.08, "O189": 2.17, "O194": 2.2, "O171": 2.22, "O168": 2.34}, "Zr203": {"O188": 2.06, "O211": 2.06, "O189": 2.17, "O215": 2.2, "O219": 2.22, "O193": 2.23}}, "distances_across_the_vacancy_angstrom": {"Zr207–Zr203": {"now": 3.33, "clean": 3.32}, "Zr183–Zr203": {"now": 3.53, "clean": 3.51}, "Zr207–Zr183": {"now": 4.05, "clean": 4.0}}, "largest_move_of_a_host_atom_angstrom": {"within 5 Å": 0.11, "beyond": 0.04}}}, "other_minima_without_the_electronic_search": {"HSE06": [{"eV_higher": 0.29, "spin_in_the_oxide_muB": 1.0}]}, "electrons": {"HSE06": {"oxide_edges_nearest_the_defect_in_the_clean_stack_eV": {"valence": -4.55, "conduction": 0.66}, "those_edges_as_the_layer_of_defects_shifts_them_eV": {"valence": -4.55, "conduction": 0.66}, "peaks_that_it_adds_in_that_gap": [{"eV": -1.06, "state": "filled", "states_on_the_near_atoms": 1.8, "mostly_on": ["Zr207", "Zr183", "Zr203"]}], "bader_electrons_gained_by_the_electrode": 0.0, "bader_charges": {"Zr207": 2.37, "Zr183": 2.37, "Zr203": 2.26}, "their_changes_from_the_clean_stack": {"Zr207": -0.36, "Zr183": -0.36, "Zr203": -0.48}, "spin_on_the_near_atoms_muB": 0.0, "shift_of_the_oxide's_bands_eV_by_distance_from_that_interface": {"5 Å": 0.01, "8 Å": 0.0, "11 Å": 0.01, "14 Å": 0.0, "17 Å": 0.0}}, "LAK": {"oxide_edges_nearest_the_defect_in_the_clean_stack_eV": {"valence": -3.9, "conduction": 0.38}, "those_edges_as_the_layer_of_defects_shifts_them_eV": {"valence": -3.9, "conduction": 0.39}, "peaks_that_it_adds_in_that_gap": [{"eV": -0.81, "state": "filled", "states_on_the_near_atoms": 1.8, "mostly_on": ["Zr207", "Zr203", "Zr183"]}], "bader_electrons_gained_by_the_electrode": 0.0, "bader_charges": {"Zr207": 2.33, "Zr183": 2.4, "Zr203": 2.23}, "their_changes_from_the_clean_stack": {"Zr207": -0.39, "Zr183": -0.32, "Zr203": -0.5}, "spin_on_the_near_atoms_muB": 0.0, "shift_of_the_oxide's_bands_eV_by_distance_from_that_interface": {"5 Å": 0.0, "8 Å": 0.0, "11 Å": 0.0, "14 Å": 0.0, "17 Å": 0.0}}, "r²SCAN": {"oxide_edges_nearest_the_defect_in_the_clean_stack_eV": {"valence": -3.79, "conduction": 0.37}, "those_edges_as_the_layer_of_defects_shifts_them_eV": {"valence": -3.78, "conduction": 0.37}, "peaks_that_it_adds_in_that_gap": [{"eV": -0.68, "state": "filled", "states_on_the_near_atoms": 1.7, "mostly_on": ["Zr207", "Zr203", "Zr183"]}], "bader_electrons_gained_by_the_electrode": 0.0, "bader_charges": {"Zr207": 2.3, "Zr183": 2.36, "Zr203": 2.23}, "their_changes_from_the_clean_stack": {"Zr207": -0.38, "Zr183": -0.32, "Zr203": -0.46}, "spin_on_the_near_atoms_muB": 0.0, "shift_of_the_oxide's_bands_eV_by_distance_from_that_interface": {"5 Å": 0.0, "8 Å": 0.0, "11 Å": 0.0, "14 Å": 0.0, "17 Å": 0.0}}}, "in_a_second_code": {"about": "r²SCAN single points in VASP at 600 eV, on the same structures and 2×2×1 mesh, with and without spin, and with its own molecules' energies and our DFT code's step to the denser mesh.", "formation_energy_eV": 6.53}, "run_times": ["search of the defect's forms with the learned potential PET-MAD, 5 runs (287 to 289 atoms): 121 to 548 s each on 16 vCPUs (AMD EPYC).", "relaxation with r²SCAN in our DFT code, 6 runs (287 to 288 atoms): 156 to 2,331 s each on 16 vCPUs (AMD EPYC).", "single point with r²SCAN in our DFT code, 11 runs (287 to 289 atoms): 542 to 1,052 s each on 32 vCPUs (AMD EPYC).", "relaxation with r²SCAN in our DFT code, 14 runs (288 to 289 atoms): 339 to 1,661 s each on 32 vCPUs (AMD EPYC, Intel Xeon).", "relaxations with a learned potential, and not DFT, 5 runs (287 to 289 atoms): 6 to 24 s each on one shared H100.", "single point with r²SCAN in our DFT code, 2 runs (287 atoms): 1,774 to 2,370 s each on 16 vCPUs (AMD EPYC, Intel Xeon).", "single point with HSE06 in our DFT code, 4 runs (287 to 288 atoms): 284 to 314 s each on one H200.", "relaxation with HSE06 in our DFT code, 2 runs (287 to 288 atoms): 83 to 131 s each on one H100.", "relaxation with HSE06 in our DFT code, 2 runs (287 atoms): 105 to 109 s each on one H200.", "single point with LAK in our DFT code, 4 runs (288 to 289 atoms): 755 to 1,252 s each on 32 vCPUs (AMD EPYC).", "single point with LAK in our DFT code, 2 runs (287 atoms): 2,238 to 3,077 s each on 16 vCPUs (AMD EPYC).", "survey of an interstitial's places with the learned potential PET-MAD, 2 runs (289 atoms): 95 to 263 s each on 16 vCPUs (AMD EPYC).", "single point with HSE06 in our DFT code, 4 runs (287 to 289 atoms): 211 to 316 s each on one H100.", "single point with PBEsol in our DFT code, 4 runs (288 to 289 atoms): 513 to 1,266 s each on 32 vCPUs (AMD EPYC).", "single point with PBEsol in our DFT code (287 atoms): 1,407 s on 16 vCPUs (AMD EPYC)."]}